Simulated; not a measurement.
{"formula": "YPS4", "space_group": "I4_1/acd", "property": "shifts of the vibrations at Γ with pressure", "method": {"name": "harmonic modes at Γ, from force constants by perturbation theory in r²SCAN, in cells with 2% less and more volume, with the shape and atoms relaxed", "program": "The DFT code, with our own scripts for the modes and their slopes", "known_error": "In our tests on 14 insulators without moments, half of 62 measured slopes, all under 10 cm⁻¹ per GPa, were met within 0.4, and nine in ten within 1.1."}, "notes": ["A Grüneisen parameter is −d ln ν/d ln V, and a slope is that times the frequency over the bulk modulus, both at zero pressure and 0 K.", "In our tests, two codes' Grüneisen parameters differed by up to 0.15 for lines above 170 cm⁻¹, and mostly by up to 0.4 for those from 90 to 150, and none under 90 was compared. For a line near 90 cm⁻¹ that pressure softens fast, they were −5.9 and −4.4.", "Polar modes are taken at their transverse frequencies.", "The remaining notes are on the crystal's structure and ground state.", "The gap in r²SCAN is typically 20 to 30% too narrow, by our tests."], "caution": "The crystal's structure or ground state is in some doubt; see the notes after the results.", "values": {"highest_mode_slope_cm-1_per_GPa": 3.6, "highest_mode_gruneisen_parameter": 0.26, "least_gruneisen_parameter_of_modes_from_50_cm-1": 0.05, "modes": [{"frequency_cm-1": 63, "symmetry": "Eg", "allowed_in": "Raman", "gruneisen_parameter": 1.8, "slope_cm-1_per_GPa": 2.5, "kinetic_energy_and_motion": "Y 50%, S 40%"}, {"frequency_cm-1": 64, "symmetry": "Eu", "allowed_in": "infrared", "gruneisen_parameter": 1.3, "slope_cm-1_per_GPa": 1.8, "kinetic_energy_and_motion": "S 62%, Y 37%; turns PS₄ groups"}, {"frequency_cm-1": 67, "symmetry": "Eg", "allowed_in": "Raman", "gruneisen_parameter": 1.4, "slope_cm-1_per_GPa": 2.1, "kinetic_energy_and_motion": "S 59%, Y 30%"}, {"frequency_cm-1": 73, "symmetry": "B2g", "allowed_in": "Raman", "gruneisen_parameter": 0.9, "slope_cm-1_per_GPa": 1.4, "kinetic_energy_and_motion": "Y 47%, S 40%"}, {"frequency_cm-1": 77, "symmetry": "Eu", "allowed_in": "infrared", "gruneisen_parameter": 0.7, "slope_cm-1_per_GPa": 1.3, "kinetic_energy_and_motion": "S 58%, Y 41%"}, {"frequency_cm-1": 77, "symmetry": "Eg", "allowed_in": "Raman", "gruneisen_parameter": 1.3, "slope_cm-1_per_GPa": 2.3, "kinetic_energy_and_motion": "Y 52%, S 45%"}, {"frequency_cm-1": 81, "symmetry": "A2g", "allowed_in": "neither Raman nor infrared", "gruneisen_parameter": 1.3, "slope_cm-1_per_GPa": 2.4, "kinetic_energy_and_motion": "Y 48%, S 40%"}, {"frequency_cm-1": 82, "symmetry": "B1u", "allowed_in": "neither Raman nor infrared", "gruneisen_parameter": 0.5, "slope_cm-1_per_GPa": 1.0, "kinetic_energy_and_motion": "S 73%, P 27%; shifts PS₄ groups"}, {"frequency_cm-1": 85, "symmetry": "Eu", "allowed_in": "infrared", "gruneisen_parameter": 0.8, "slope_cm-1_per_GPa": 1.5, "kinetic_energy_and_motion": "S 69%, P 17%; shifts PS₄ groups"}, {"frequency_cm-1": 88, "symmetry": "Eg", "allowed_in": "Raman", "gruneisen_parameter": 1.0, "slope_cm-1_per_GPa": 1.9, "kinetic_energy_and_motion": "S 60%, Y 39%"}, {"frequency_cm-1": 92, "symmetry": "A2u", "allowed_in": "infrared", "gruneisen_parameter": 0.4, "slope_cm-1_per_GPa": 0.8, "kinetic_energy_and_motion": "Y 49%, S 34%, P 17%"}, {"frequency_cm-1": 99, "symmetry": "B1g", "allowed_in": "Raman", "gruneisen_parameter": 1.3, "slope_cm-1_per_GPa": 3.0, "kinetic_energy_and_motion": "Y 90%"}, {"frequency_cm-1": 99, "symmetry": "B2u", "allowed_in": "neither Raman nor infrared", "gruneisen_parameter": 1.6, "slope_cm-1_per_GPa": 3.6, "kinetic_energy_and_motion": "S 99%; turns PS₄ groups"}, {"frequency_cm-1": 99, "symmetry": "B2g", "allowed_in": "Raman", "gruneisen_parameter": 1.6, "slope_cm-1_per_GPa": 3.6, "kinetic_energy_and_motion": "S 94%; turns PS₄ groups"}, {"frequency_cm-1": 106, "symmetry": "B1g", "allowed_in": "Raman", "gruneisen_parameter": 1.2, "slope_cm-1_per_GPa": 2.8, "kinetic_energy_and_motion": "S 73%, P 23%; shifts PS₄ groups"}, {"frequency_cm-1": 106, "symmetry": "Eg", "allowed_in": "Raman", "gruneisen_parameter": 1.6, "slope_cm-1_per_GPa": 3.9, "kinetic_energy_and_motion": "S 68%, Y 27%; turns PS₄ groups"}, {"frequency_cm-1": 110, "symmetry": "A2g", "allowed_in": "neither Raman nor infrared", "gruneisen_parameter": 1.1, "slope_cm-1_per_GPa": 2.9, "kinetic_energy_and_motion": "S 96%; turns PS₄ groups"}, {"frequency_cm-1": 113, "symmetry": "A1u", "allowed_in": "neither Raman nor infrared", "gruneisen_parameter": 0.7, "slope_cm-1_per_GPa": 1.9, "kinetic_energy_and_motion": "Y 57%, S 36%"}, {"frequency_cm-1": 113, "symmetry": "Eu", "allowed_in": "infrared", "gruneisen_parameter": 1.3, "slope_cm-1_per_GPa": 3.4, "kinetic_energy_and_motion": "Y 71%, S 27%"}, {"frequency_cm-1": 120, "symmetry": "Eu", "allowed_in": "infrared", "gruneisen_parameter": 1.2, "slope_cm-1_per_GPa": 3.4, "kinetic_energy_and_motion": "S 65%, Y 19%, P 16%"}, {"frequency_cm-1": 120, "symmetry": "B1u", "allowed_in": "neither Raman nor infrared", "gruneisen_parameter": 0.7, "slope_cm-1_per_GPa": 1.8, "kinetic_energy_and_motion": "Y 76%, S 24%"}, {"frequency_cm-1": 120, "symmetry": "A2u", "allowed_in": "infrared", "gruneisen_parameter": 1.6, "slope_cm-1_per_GPa": 4.4, "kinetic_energy_and_motion": "S 89%; turns PS₄ groups"}, {"frequency_cm-1": 122, "symmetry": "A1g", "allowed_in": "Raman", "gruneisen_parameter": 1.7, "slope_cm-1_per_GPa": 4.8, "kinetic_energy_and_motion": "S 80%, P 20%; shifts PS₄ groups"}, {"frequency_cm-1": 127, "symmetry": "A1u", "allowed_in": "neither Raman nor infrared", "gruneisen_parameter": 0.9, "slope_cm-1_per_GPa": 2.7, "kinetic_energy_and_motion": "S 52%, Y 29%, P 19%; shifts PS₄ groups"}, {"frequency_cm-1": 130, "symmetry": "Eg", "allowed_in": "Raman", "gruneisen_parameter": 1.1, "slope_cm-1_per_GPa": 3.3, "kinetic_energy_and_motion": "S 61%, Y 25%; shifts PS₄ groups"}, {"frequency_cm-1": 139, "symmetry": "A2u", "allowed_in": "infrared", "gruneisen_parameter": 1.4, "slope_cm-1_per_GPa": 4.5, "kinetic_energy_and_motion": "Y 56%, S 39%; stretches Y–S"}, {"frequency_cm-1": 141, "symmetry": "Eu", "allowed_in": "infrared", "gruneisen_parameter": 1.2, "slope_cm-1_per_GPa": 3.9, "kinetic_energy_and_motion": "S 52%, Y 46%"}, {"frequency_cm-1": 142, "symmetry": "Eg", "allowed_in": "Raman", "gruneisen_parameter": 2.1, "slope_cm-1_per_GPa": 6.8, "kinetic_energy_and_motion": "S 51%, Y 42%; stretches Y–S"}, {"frequency_cm-1": 143, "symmetry": "B1g", "allowed_in": "Raman", "gruneisen_parameter": 0.8, "slope_cm-1_per_GPa": 2.5, "kinetic_energy_and_motion": "Y 79%, S 20%"}, {"frequency_cm-1": 143, "symmetry": "Eu", "allowed_in": "infrared", "gruneisen_parameter": 1.7, "slope_cm-1_per_GPa": 5.4, "kinetic_energy_and_motion": "S 61%, Y 26%; shifts PS₄ groups"}, {"frequency_cm-1": 143, "symmetry": "B2g", "allowed_in": "Raman", "gruneisen_parameter": 1.5, "slope_cm-1_per_GPa": 4.8, "kinetic_energy_and_motion": "S 45%, Y 45%; stretches Y–S"}, {"frequency_cm-1": 144, "symmetry": "A2u", "allowed_in": "infrared", "gruneisen_parameter": 2.4, "slope_cm-1_per_GPa": 7.7, "kinetic_energy_and_motion": "S 54%, Y 37%; stretches Y–S"}, {"frequency_cm-1": 146, "symmetry": "A2g", "allowed_in": "neither Raman nor infrared", "gruneisen_parameter": 1.2, "slope_cm-1_per_GPa": 4.0, "kinetic_energy_and_motion": "S 64%, Y 23%; stretches Y–S"}, {"frequency_cm-1": 147, "symmetry": "Eg", "allowed_in": "Raman", "gruneisen_parameter": 0.9, "slope_cm-1_per_GPa": 2.9, "kinetic_energy_and_motion": "S 80%, Y 16%"}, {"frequency_cm-1": 150, "symmetry": "B2u", "allowed_in": "neither Raman nor infrared", "gruneisen_parameter": 0.7, "slope_cm-1_per_GPa": 2.3, "kinetic_energy_and_motion": "S 73%, P 27%; shifts PS₄ groups"}, {"frequency_cm-1": 161, "symmetry": "A2g", "allowed_in": "neither Raman nor infrared", "gruneisen_parameter": 1.9, "slope_cm-1_per_GPa": 6.8, "kinetic_energy_and_motion": "S 63%, P 21%, Y 16%; shifts PS₄ groups"}, {"frequency_cm-1": 163, "symmetry": "Eg", "allowed_in": "Raman", "gruneisen_parameter": 1.7, "slope_cm-1_per_GPa": 6.3, "kinetic_energy_and_motion": "S 53%, Y 37%; stretches Y–S"}, {"frequency_cm-1": 164, "symmetry": "B1u", "allowed_in": "neither Raman nor infrared", "gruneisen_parameter": 1.3, "slope_cm-1_per_GPa": 4.7, "kinetic_energy_and_motion": "S 92%; turns PS₄ groups"}, {"frequency_cm-1": 165, "symmetry": "B2u", "allowed_in": "neither Raman nor infrared", "gruneisen_parameter": 1.4, "slope_cm-1_per_GPa": 5.3, "kinetic_energy_and_motion": "S 74%, P 26%; shifts PS₄ groups"}, {"frequency_cm-1": 166, "symmetry": "A1u", "allowed_in": "neither Raman nor infrared", "gruneisen_parameter": 1.4, "slope_cm-1_per_GPa": 5.4, "kinetic_energy_and_motion": "S 88%; turns PS₄ groups"}, {"frequency_cm-1": 166, "symmetry": "Eu", "allowed_in": "infrared", "gruneisen_parameter": 2.0, "slope_cm-1_per_GPa": 7.5, "kinetic_energy_and_motion": "S 58%, Y 33%; stretches Y–S"}, {"frequency_cm-1": 167, "symmetry": "A1g", "allowed_in": "Raman", "gruneisen_parameter": 1.4, "slope_cm-1_per_GPa": 5.2, "kinetic_energy_and_motion": "S 96%; turns PS₄ groups"}, {"frequency_cm-1": 169, "symmetry": "B1g", "allowed_in": "Raman", "gruneisen_parameter": 1.4, "slope_cm-1_per_GPa": 5.4, "kinetic_energy_and_motion": "S 93%; turns PS₄ groups"}, {"frequency_cm-1": 170, "symmetry": "B2g", "allowed_in": "Raman", "gruneisen_parameter": 1.23, "slope_cm-1_per_GPa": 4.7, "kinetic_energy_and_motion": "S 72%, P 25%; shifts PS₄ groups"}, {"frequency_cm-1": 177, "symmetry": "Eu", "allowed_in": "infrared", "gruneisen_parameter": 1.81, "slope_cm-1_per_GPa": 7.2, "kinetic_energy_and_motion": "S 64%, Y 36%; stretches Y–S"}, {"frequency_cm-1": 183, "symmetry": "Eg", "allowed_in": "Raman", "gruneisen_parameter": 2.35, "slope_cm-1_per_GPa": 9.8, "kinetic_energy_and_motion": "S 57%, Y 33%; stretches Y–S"}, {"frequency_cm-1": 187, "symmetry": "A2u", "allowed_in": "infrared", "gruneisen_parameter": 1.17, "slope_cm-1_per_GPa": 4.9, "kinetic_energy_and_motion": "S 86%; turns PS₄ groups"}, {"frequency_cm-1": 190, "symmetry": "B2u", "allowed_in": "neither Raman nor infrared", "gruneisen_parameter": 1.11, "slope_cm-1_per_GPa": 4.8, "kinetic_energy_and_motion": "S 95%; turns PS₄ groups"}, {"frequency_cm-1": 193, "symmetry": "B2g", "allowed_in": "Raman", "gruneisen_parameter": 1.59, "slope_cm-1_per_GPa": 7.0, "kinetic_energy_and_motion": "S 97%; turns PS₄ groups"}, {"frequency_cm-1": 195, "symmetry": "A2g", "allowed_in": "neither Raman nor infrared", "gruneisen_parameter": 1.41, "slope_cm-1_per_GPa": 6.2, "kinetic_energy_and_motion": "S 85%; turns PS₄ groups"}, {"frequency_cm-1": 198, "symmetry": "A1u", "allowed_in": "neither Raman nor infrared", "gruneisen_parameter": 1.23, "slope_cm-1_per_GPa": 5.5, "kinetic_energy_and_motion": "S 94%; bends PS₄ groups"}, {"frequency_cm-1": 198, "symmetry": "Eg", "allowed_in": "Raman", "gruneisen_parameter": 1.43, "slope_cm-1_per_GPa": 6.4, "kinetic_energy_and_motion": "S 65%, Y 34%; stretches Y–S"}, {"frequency_cm-1": 202, "symmetry": "B1u", "allowed_in": "neither Raman nor infrared", "gruneisen_parameter": 1.05, "slope_cm-1_per_GPa": 4.8, "kinetic_energy_and_motion": "S 82%; bends PS₄ groups"}, {"frequency_cm-1": 205, "symmetry": "Eu", "allowed_in": "infrared", "gruneisen_parameter": 1.43, "slope_cm-1_per_GPa": 6.7, "kinetic_energy_and_motion": "S 71%, Y 28%; bends PS₄ groups"}, {"frequency_cm-1": 211, "symmetry": "A1g", "allowed_in": "Raman", "gruneisen_parameter": 1.17, "slope_cm-1_per_GPa": 5.6, "kinetic_energy_and_motion": "S 93%; bends PS₄ groups"}, {"frequency_cm-1": 215, "symmetry": "B1g", "allowed_in": "Raman", "gruneisen_parameter": 1.2, "slope_cm-1_per_GPa": 5.8, "kinetic_energy_and_motion": "S 78%, Y 15%; bends PS₄ groups"}, {"frequency_cm-1": 245, "symmetry": "Eu", "allowed_in": "infrared", "gruneisen_parameter": 0.35, "slope_cm-1_per_GPa": 1.9, "kinetic_energy_and_motion": "S 86%; bends PS₄ groups"}, {"frequency_cm-1": 246, "symmetry": "B1g", "allowed_in": "Raman", "gruneisen_parameter": 0.6, "slope_cm-1_per_GPa": 3.3, "kinetic_energy_and_motion": "S 95%; bends PS₄ groups"}, {"frequency_cm-1": 250, "symmetry": "Eg", "allowed_in": "Raman", "gruneisen_parameter": 0.69, "slope_cm-1_per_GPa": 3.9, "kinetic_energy_and_motion": "S 92%; bends PS₄ groups"}, {"frequency_cm-1": 254, "symmetry": "Eu", "allowed_in": "infrared", "gruneisen_parameter": 0.85, "slope_cm-1_per_GPa": 4.9, "kinetic_energy_and_motion": "S 93%; bends PS₄ groups"}, {"frequency_cm-1": 256, "symmetry": "B1u", "allowed_in": "neither Raman nor infrared", "gruneisen_parameter": 0.55, "slope_cm-1_per_GPa": 3.2, "kinetic_energy_and_motion": "S 92%; bends PS₄ groups"}, {"frequency_cm-1": 258, "symmetry": "A1u", "allowed_in": "neither Raman nor infrared", "gruneisen_parameter": 0.57, "slope_cm-1_per_GPa": 3.3, "kinetic_energy_and_motion": "S 91%; bends PS₄ groups"}, {"frequency_cm-1": 259, "symmetry": "B1g", "allowed_in": "Raman", "gruneisen_parameter": 0.66, "slope_cm-1_per_GPa": 3.9, "kinetic_energy_and_motion": "S 91%; bends PS₄ groups"}, {"frequency_cm-1": 259, "symmetry": "Eg", "allowed_in": "Raman", "gruneisen_parameter": 0.68, "slope_cm-1_per_GPa": 4.0, "kinetic_energy_and_motion": "S 88%; bends PS₄ groups"}, {"frequency_cm-1": 261, "symmetry": "A1g", "allowed_in": "Raman", "gruneisen_parameter": 0.48, "slope_cm-1_per_GPa": 2.8, "kinetic_energy_and_motion": "S 88%; bends PS₄ groups"}, {"frequency_cm-1": 272, "symmetry": "A2g", "allowed_in": "neither Raman nor infrared", "gruneisen_parameter": 0.05, "slope_cm-1_per_GPa": 0.3, "kinetic_energy_and_motion": "S 87%; bends PS₄ groups"}, {"frequency_cm-1": 273, "symmetry": "B1u", "allowed_in": "neither Raman nor infrared", "gruneisen_parameter": 0.7, "slope_cm-1_per_GPa": 4.3, "kinetic_energy_and_motion": "S 96%; bends PS₄ groups"}, {"frequency_cm-1": 278, "symmetry": "A1u", "allowed_in": "neither Raman nor infrared", "gruneisen_parameter": 0.69, "slope_cm-1_per_GPa": 4.3, "kinetic_energy_and_motion": "S 99%; bends PS₄ groups"}, {"frequency_cm-1": 281, "symmetry": "A2u", "allowed_in": "infrared", "gruneisen_parameter": 0.19, "slope_cm-1_per_GPa": 1.2, "kinetic_energy_and_motion": "S 83%, P 16%; bends PS₄ groups"}, {"frequency_cm-1": 283, "symmetry": "Eg", "allowed_in": "Raman", "gruneisen_parameter": 0.18, "slope_cm-1_per_GPa": 1.1, "kinetic_energy_and_motion": "S 82%, P 16%; bends PS₄ groups"}, {"frequency_cm-1": 287, "symmetry": "A1g", "allowed_in": "Raman", "gruneisen_parameter": 0.69, "slope_cm-1_per_GPa": 4.5, "kinetic_energy_and_motion": "S 100%; bends PS₄ groups"}, {"frequency_cm-1": 287, "symmetry": "Eu", "allowed_in": "infrared", "gruneisen_parameter": 0.27, "slope_cm-1_per_GPa": 1.8, "kinetic_energy_and_motion": "S 82%, P 16%; bends PS₄ groups"}, {"frequency_cm-1": 291, "symmetry": "B2g", "allowed_in": "Raman", "gruneisen_parameter": 0.3, "slope_cm-1_per_GPa": 2.0, "kinetic_energy_and_motion": "S 83%, P 17%; bends PS₄ groups"}, {"frequency_cm-1": 295, "symmetry": "B2u", "allowed_in": "neither Raman nor infrared", "gruneisen_parameter": 0.26, "slope_cm-1_per_GPa": 1.7, "kinetic_energy_and_motion": "S 89%; bends PS₄ groups"}, {"frequency_cm-1": 295, "symmetry": "A2u", "allowed_in": "infrared", "gruneisen_parameter": 0.31, "slope_cm-1_per_GPa": 2.1, "kinetic_energy_and_motion": "S 89%; bends PS₄ groups"}, {"frequency_cm-1": 295, "symmetry": "Eu", "allowed_in": "infrared", "gruneisen_parameter": 0.37, "slope_cm-1_per_GPa": 2.5, "kinetic_energy_and_motion": "S 85%; bends PS₄ groups"}, {"frequency_cm-1": 308, "symmetry": "Eg", "allowed_in": "Raman", "gruneisen_parameter": 0.54, "slope_cm-1_per_GPa": 3.7, "kinetic_energy_and_motion": "S 84%; bends PS₄ groups"}, {"frequency_cm-1": 312, "symmetry": "B2u", "allowed_in": "neither Raman nor infrared", "gruneisen_parameter": 0.52, "slope_cm-1_per_GPa": 3.6, "kinetic_energy_and_motion": "S 95%; bends PS₄ groups"}, {"frequency_cm-1": 312, "symmetry": "A2g", "allowed_in": "neither Raman nor infrared", "gruneisen_parameter": 0.48, "slope_cm-1_per_GPa": 3.4, "kinetic_energy_and_motion": "S 92%; bends PS₄ groups"}, {"frequency_cm-1": 318, "symmetry": "B2g", "allowed_in": "Raman", "gruneisen_parameter": 0.54, "slope_cm-1_per_GPa": 3.9, "kinetic_energy_and_motion": "S 93%; bends PS₄ groups"}, {"frequency_cm-1": 425, "symmetry": "B1u", "allowed_in": "neither Raman nor infrared", "gruneisen_parameter": 0.28, "slope_cm-1_per_GPa": 2.7, "kinetic_energy_and_motion": "S 100%; stretches P–S symmetrically"}, {"frequency_cm-1": 425, "symmetry": "B1g", "allowed_in": "Raman", "gruneisen_parameter": 0.33, "slope_cm-1_per_GPa": 3.2, "kinetic_energy_and_motion": "S 100%; stretches P–S symmetrically"}, {"frequency_cm-1": 430, "symmetry": "Eu", "allowed_in": "infrared", "gruneisen_parameter": 0.32, "slope_cm-1_per_GPa": 3.1, "kinetic_energy_and_motion": "S 100%; stretches P–S symmetrically"}, {"frequency_cm-1": 430, "symmetry": "A1u", "allowed_in": "neither Raman nor infrared", "gruneisen_parameter": 0.34, "slope_cm-1_per_GPa": 3.3, "kinetic_energy_and_motion": "S 100%; stretches P–S symmetrically"}, {"frequency_cm-1": 432, "symmetry": "Eg", "allowed_in": "Raman", "gruneisen_parameter": 0.37, "slope_cm-1_per_GPa": 3.6, "kinetic_energy_and_motion": "S 100%; stretches P–S symmetrically"}, {"frequency_cm-1": 433, "symmetry": "A1g", "allowed_in": "Raman", "gruneisen_parameter": 0.37, "slope_cm-1_per_GPa": 3.6, "kinetic_energy_and_motion": "S 100%; stretches P–S symmetrically"}, {"frequency_cm-1": 556, "symmetry": "A1g", "allowed_in": "Raman", "gruneisen_parameter": 0.44, "slope_cm-1_per_GPa": 5.5, "kinetic_energy_and_motion": "P 57%, S 43%; stretches P–S antisymmetrically"}, {"frequency_cm-1": 559, "symmetry": "Eg", "allowed_in": "Raman", "gruneisen_parameter": 0.41, "slope_cm-1_per_GPa": 5.2, "kinetic_energy_and_motion": "P 61%, S 39%; stretches P–S antisymmetrically"}, {"frequency_cm-1": 562, "symmetry": "Eu", "allowed_in": "infrared", "gruneisen_parameter": 0.45, "slope_cm-1_per_GPa": 5.7, "kinetic_energy_and_motion": "P 59%, S 41%; stretches P–S antisymmetrically"}, {"frequency_cm-1": 565, "symmetry": "B1u", "allowed_in": "neither Raman nor infrared", "gruneisen_parameter": 0.44, "slope_cm-1_per_GPa": 5.6, "kinetic_energy_and_motion": "P 59%, S 41%; stretches P–S antisymmetrically"}, {"frequency_cm-1": 568, "symmetry": "Eu", "allowed_in": "infrared", "gruneisen_parameter": 0.42, "slope_cm-1_per_GPa": 5.4, "kinetic_energy_and_motion": "P 62%, S 38%; stretches P–S antisymmetrically"}, {"frequency_cm-1": 569, "symmetry": "B1g", "allowed_in": "Raman", "gruneisen_parameter": 0.42, "slope_cm-1_per_GPa": 5.5, "kinetic_energy_and_motion": "P 58%, S 41%; stretches P–S antisymmetrically"}, {"frequency_cm-1": 569, "symmetry": "A1u", "allowed_in": "neither Raman nor infrared", "gruneisen_parameter": 0.46, "slope_cm-1_per_GPa": 5.9, "kinetic_energy_and_motion": "P 58%, S 41%; stretches P–S antisymmetrically"}, {"frequency_cm-1": 573, "symmetry": "A2u", "allowed_in": "infrared", "gruneisen_parameter": 0.25, "slope_cm-1_per_GPa": 3.2, "kinetic_energy_and_motion": "P 62%, S 38%; stretches P–S antisymmetrically"}, {"frequency_cm-1": 576, "symmetry": "A2g", "allowed_in": "neither Raman nor infrared", "gruneisen_parameter": 0.28, "slope_cm-1_per_GPa": 3.7, "kinetic_energy_and_motion": "P 64%, S 36%; stretches P–S antisymmetrically"}, {"frequency_cm-1": 577, "symmetry": "B2g", "allowed_in": "Raman", "gruneisen_parameter": 0.29, "slope_cm-1_per_GPa": 3.8, "kinetic_energy_and_motion": "P 62%, S 37%; stretches P–S antisymmetrically"}, {"frequency_cm-1": 578, "symmetry": "Eg", "allowed_in": "Raman", "gruneisen_parameter": 0.36, "slope_cm-1_per_GPa": 4.7, "kinetic_energy_and_motion": "P 63%, S 37%; stretches P–S antisymmetrically"}, {"frequency_cm-1": 581, "symmetry": "A2u", "allowed_in": "infrared", "gruneisen_parameter": 0.35, "slope_cm-1_per_GPa": 4.7, "kinetic_energy_and_motion": "P 64%, S 35%; stretches P–S antisymmetrically"}, {"frequency_cm-1": 583, "symmetry": "B2u", "allowed_in": "neither Raman nor infrared", "gruneisen_parameter": 0.34, "slope_cm-1_per_GPa": 4.5, "kinetic_energy_and_motion": "P 64%, S 36%; stretches P–S antisymmetrically"}, {"frequency_cm-1": 584, "symmetry": "Eu", "allowed_in": "infrared", "gruneisen_parameter": 0.27, "slope_cm-1_per_GPa": 3.5, "kinetic_energy_and_motion": "P 61%, S 38%; stretches P–S antisymmetrically"}, {"frequency_cm-1": 589, "symmetry": "Eg", "allowed_in": "Raman", "gruneisen_parameter": 0.32, "slope_cm-1_per_GPa": 4.2, "kinetic_energy_and_motion": "P 60%, S 39%; stretches P–S antisymmetrically"}, {"frequency_cm-1": 595, "symmetry": "A2g", "allowed_in": "neither Raman nor infrared", "gruneisen_parameter": 0.23, "slope_cm-1_per_GPa": 3.1, "kinetic_energy_and_motion": "P 62%, S 38%; stretches P–S antisymmetrically"}, {"frequency_cm-1": 600, "symmetry": "B2u", "allowed_in": "neither Raman nor infrared", "gruneisen_parameter": 0.25, "slope_cm-1_per_GPa": 3.3, "kinetic_energy_and_motion": "P 61%, S 39%; stretches P–S antisymmetrically"}, {"frequency_cm-1": 601, "symmetry": "B2g", "allowed_in": "Raman", "gruneisen_parameter": 0.26, "slope_cm-1_per_GPa": 3.6, "kinetic_energy_and_motion": "P 63%, S 37%; stretches P–S antisymmetrically"}], "bulk_modulus_GPa": 44, "percent_change_of_axes_for_1_percent_of_volume": {"a": 0.39, "c": 0.23}}, "structure": {"origin_choice": 2, "cell": {"a": 10.74, "c": 19.095}, "sites": [["Y", "8a", 0, 0.25, 0.375], ["Y", "8b", 0, 0.25, 0.125], ["P", "16e", 0.0377, 0, 0.25], ["S", "32g", 0.0661, 0.0043, 0.8391], ["S", "32g", 0.0882, 0.1133, 0.0034]], "relaxed_in": "r²SCAN", "starting_structure": "a measured one from the Crystallography Open Database"}, "ground_state": {"method": "r²SCAN", "program": "dft", "energy_above_hull_meV_per_atom": 0, "magnetic_order": "none"}, "notes_on_the_results": {"notes": ["A separate calculation of its harmonic spectrum, by frozen waves, found no imaginary mode at its own wavevectors.", "The remaining notes are on the crystal's structure and ground state.", "Only estimates put some other structures of this formula higher, so one may still be lower. They rest on stored DFT results in the DFT code's r²SCAN+rVV10, shifted by a fit to the scale of the DFT code's r²SCAN. Only the shift depends on structures that a learned potential relaxed."]}, "run_times": {"this_property": ["r²SCAN relaxation in a fixed cell, 5 runs (48 atoms, 36 k-points): from 17 s (1 step) to 40 s (4 steps) on 16 vCPUs (AMD EPYC), summing to 2.5 min.", "r²SCAN DFPT Γ-point phonons with their ground state, 3 runs (48 atoms, 16 k-points): 97 s to 2.4 min each on 16 vCPUs (AMD EPYC), summing to 6.0 min.", "Together these used 2.2 vCPU-hours."]}}